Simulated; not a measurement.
{"formula": "Bi4Sb2S9", "space_group": "C2/c", "property": "surface energy and band edges", "of": {"face": "(1 1 -1)", "terminations": ["half a plane of Bi2S2, with S at 0.43 Å, S at 0.71 Å, Sb at 0.96 Å and S at 1.67 Å beneath it as cut", "S, with Bi at 0.12 Å, half a plane of Bi2S2 at 1.32 Å and S at 1.76 Å beneath it as cut"]}, "method": {"name": "r²SCAN+rVV10 on a slab", "program": "dft"}, "notes": ["The cut isn't flat, but goes round some atoms.", "The slab's two sides differ, so its energy and stress are their means, and any pair of numbers is in the order of the terminations.", "The slab is bare and stoichiometric. A learned potential (PET-OMat) chose its cut.", "The values leave out spin–orbit coupling.", "The remaining notes are on the crystal's structure and ground state.", "Without spin–orbit coupling, the gap in r²SCAN+rVV10 of a compound of Pb, Bi or Po can be far wider than the real one, as it is in PbTe and Bi₂Te₃.", "With spin–orbit coupling a gap in r²SCAN+rVV10 is usually too narrow, so it needn't be nearer the real one than the gap without."], "caution": "Some of these results are doubtful; see the notes after them.", "values": {"mean_surface_energy_J_per_m2": null, "ionisation_energy_eV": null, "electron_affinity_eV": null}, "structure": {"cell": {"a": 11.401, "b": 7.698, "c": 18.958, "beta": 88.01}, "sites": [["Bi", "8f", 0.166, 0.0097, 0.4803], ["Bi", "8f", 0.163, 0.0125, 0.6793], ["Sb", "8f", 0.0095, 0.5002, 0.8457], ["S", "4e", 0, 0.7368, 0.25], ["S", "8f", 0.0174, 0.1599, 0.0731], ["S", "8f", 0.1506, 0.3332, 0.2657], ["S", "8f", 0.1582, 0.2522, 0.5791], ["S", "8f", 0.1767, 0.3496, 0.9035]], "relaxed_in": "r²SCAN+rVV10", "starting_structure": "a calculated one from the Alexandria database", "slab": {"atoms": 90, "thickness_A": 18.0, "surface_cell": {"a": 6.88, "b": 20.35, "gamma": 81.2}}}, "ground_state": {"method": "r²SCAN+rVV10", "program": "dft", "energy_above_hull_meV_per_atom": 75, "magnetic_order": "none"}, "notes_on_the_results": {"notes": ["As cut, the slab has an electric field inside, from a polar cut or from charge that passes between its sides, and it wasn't relaxed. Another termination of this face needn't have one. Such a field tilts a slab's levels, and makes its energy depend on its thickness. So its figures are unreliable, and none is given as a value.", "The cut breaks 3.6 Bi–S (2.65 to 2.97 Å) and 1.4 Sb–S (3.02 Å) bonds per nm², besides 4.3 Bi–S (3.13 to 3.14 Å) and 0.7 Sb–S (3.05 Å) contacts, for the two new faces together.", "The remaining notes are on the crystal's structure and ground state.", "The ground state's band edges weren't searched for again with spin–orbit coupling, so its gap with that may be too wide."], "on_the_method": {"known_error": "None applies, since it gives no value."}}, "run_times": {"this_property": ["The learned potential PET-OMat, first guess at the structure, which DFT may not use (30 atoms): 8 s on 4 vCPUs (Intel Xeon).", "The learned potential PET-OMat, screening and relaxations of candidate slabs, 4 runs: from 2.3 min (at most 128 atoms, 1 face) to 11 min (at most 128 atoms, 14 faces) on 16 vCPUs (AMD EPYC), summing to 19 min.", "r²SCAN+rVV10 relaxation in a fixed cell (90 atoms, 3 k-points, cell with vacuum, 7 steps): 6 s on one H100 GPU.", "r²SCAN+rVV10 relaxation in a fixed cell, 4 runs (3 k-points, cell with vacuum): from 40 s (60 atoms, 10 steps) to 2.2 min (120 atoms, 5 steps) on 16 vCPUs, summing to 5.4 min.", "r²SCAN+rVV10 single point, 11 runs: from 11 s (60 atoms, 3 k-points, cell with vacuum) to 7.4 min (90 atoms, 24 k-points, cell with vacuum) on 16 vCPUs, summing to 21 min.", "r²SCAN+rVV10 single point, 4 runs: from 16 s (30 atoms, 15 k-points) to 2.1 min (60 atoms, 6 k-points, cell with vacuum) on 4 vCPUs, summing to 3.5 min.", "r²SCAN+rVV10 single point with band energies, 3 runs: from 15 s (30 atoms, 30 k-points, bands at 1 k-point) to 3.9 min (120 atoms, 3 k-points, bands at 11 k-points, cell with vacuum) on 16 vCPUs (Intel Xeon), summing to 7.5 min.", "r²SCAN+rVV10 single point with band energies (30 atoms, 9 k-points, bands at 1 k-point): 45 s on 4 vCPUs (Intel Xeon).", "HSE06 single point with band energies (30 atoms, 16 k-points, bands at 6 k-points): 63 s on 32 vCPUs (AMD EPYC).", "HSE06 single point, 2 runs (2 k-points, cell with vacuum): 78 s (60 atoms) and 8.5 min (90 atoms) on 16 vCPUs.", "Together these used 18 vCPU-hours and 6 s of an H100.", "These runs were for 5 cuts of its faces together."]}}